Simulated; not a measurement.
{"formula": "ZrB", "space_group": "Pnma", "property": "relaxed structure and formation energy", "method": {"name": "r²SCAN", "program": "dft", "known_error": "On alloys and other crystals with few anions or none in our tests, it missed measured formation enthalpies by 0.05 eV per atom and volumes by 1.5% on average. Its competing phases and elements may have used any of our builds. Put on one zero, their energies agreed within 0.13 meV per atom in nine of ten, but about one magnetic run in fifty ended in another state."}, "notes": ["A learned potential took the relaxation's first steps, and DFT finished it. No distortion of lower symmetry was looked for, except any that an order of spins or orbitals brings, so the crystal may be unstable against one.", "The hull is built from a list of measured and predicted phases of these elements, in the same method. Most of those were relaxed by a learned potential and then loosely by DFT, which in a few left the potential's cell as it was.", "In our tests the cohesive energies of 22 transition metals missed by 0.4 eV per atom on average, and a compound carries its elements' errors in proportion.", "The states at the Fermi level are averaged over about 0.1 eV."], "caution": "Some of these results are doubtful; see the notes after them.", "values": {"formation_energy_eV_per_atom": -0.737, "energy_above_hull_meV_per_atom": 60, "cohesive_energy_eV_per_atom": 6.68, "band_gap_eV": 0.0, "states_at_fermi_level_per_eV_per_atom": 0.58, "unenhanced_sommerfeld_coefficient_mJ_per_K2_per_mol_of_atoms": 1.37, "density_g_per_cm3": 6.23, "volume_Å3_per_atom": 13.59, "magnetic_order": "none", "dimensions_of_bonding": 3, "is_polar": false, "nearest_neighbours_Å": {"B–B": 1.89, "Zr–B": 2.53}, "neighbours": {"Zr": "7 B (6 at 2.53 to 2.56 and 1 at 2.90 Å) and 10 Zr at 3.14 to 3.53 Å", "B": "2 B at 1.89 Å (119° apart) and 7 Zr (6 at 2.53 to 2.56 and 1 at 2.90 Å)"}, "lowest_mixture_of_other_formulas": [{"formula": "ZrB2", "space_group": "P6/mmm", "share_of_atoms": 0.75, "formation_energy_eV_per_atom": -1.063, "structure_is_from": "the Materials Project"}, {"formula": "Zr", "share_of_atoms": 0.25}], "energy_above_that_mixture_meV_per_atom": 60}, "measured": ["Measured on ZrB (cubic, Fm-3m): band gap 0 eV (a metal, no gap).", "Measured on ZrB (Fm-3m): density 6.48 g/cm³ (X-ray density).", "Measured on ZrB (cubic, Fm-3m): density 6.48 g/cm³ (theoretical density).", "Measured on ZrB (NaCl type, Fm-3m): density 6.7 g/cm³ (from X-rays)."], "structure": {"cell": {"a": 6.624, "b": 3.254, "c": 5.045}, "sites": [["Zr", "4c", 0.1776, 0.25, 0.1279], ["B", "4c", 0.0274, 0.25, 0.5881]], "relaxed_in": "r²SCAN", "before_relaxation": {"source": "a calculated one from the Alexandria database", "space_group": "Pnma", "cell": {"a": 6.631, "b": 3.253, "c": 5.062}, "sites": [["Zr", "4c", 0.1772, 0.25, 0.1277], ["B", "4c", 0.0268, 0.25, 0.5867]]}}, "notes_on_the_results": {"notes": ["The formation energy is relative to ω-Zr (lower in r²SCAN than its usual form) and α-rhombohedral B.", "Another structure of this formula, one from Alexandria in space group R-3m, lies 25 meV per atom below the crystal. That structure has a formation energy of −0.762 eV per atom and 13.9 Å³ per atom, and is listed with 4 atoms in its primitive cell. On its own mesh of k-points, that structure's gap is zero in r²SCAN.", "The relaxed crystal is itself among the listed phases, one built by analogy with a form of TiB.", "No lower state came from starting with parallel or opposed spins. The first, coarse run had moments, which died in the relaxation."]}, "run_times": {"relaxation_and_ground_state": ["The learned potential PET-MAD, first guess at the structure, which DFT may not use (8 atoms): 13 s on 4 vCPUs (AMD EPYC).", "r²SCAN single point, 10 runs (8 atoms): from 8 s (90 k-points, spin-polarised) to 18 s (320 k-points, spin-polarised, light settings) on 4 vCPUs (AMD EPYC), summing to 2.2 min.", "r²SCAN single point, 2 runs (16 atoms, spin-polarised, light settings): 8 s (144 k-points) and 9 s (160 k-points) on 16 vCPUs (AMD EPYC).", "r²SCAN relaxation, 3 runs (8 atoms): from 10 s (770 k-points, 5 steps) to 16 s (320 k-points, spin-polarised, 7 steps) on 16 vCPUs, summing to 39 s.", "r²SCAN single point with band energies (8 atoms, 400 k-points, bands at 330 k-points): 7 s on 16 vCPUs (AMD EPYC).", "Together these used 26 vCPU-minutes."]}}